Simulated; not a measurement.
{"series": "Permittivity and gap: anatase TiO₂ with 1 M for Ti and 2 interstitial H in 8 formula units, in the lowest arrangement found, stress-free", "what_changes": "M", "about": "These values are gathered from the members' own records, and the series may have further members that aren't given here. A pair of members is compared in the methods that have both. The methods disagree on it if two put it in opposite orders, each by more than any stated margin, and it's otherwise too close to tell if one is within that margin. Signs are counted likewise. A percentage is null where the mean size is within the margin. Agreement between methods doesn't show that they're right.", "quantities": [{"quantity": "1000 over the mean static permittivity", "methods_and_checks": ["DFT in VASP at 0 K, in small ordered cells, from structures that the learned potential PET-MAD proposed. Each functional has its own relaxations. A ferroelectric cell's permittivity is that of one frozen domain. So a dopant or strain that makes it more polar can lower it here, and yet raise it at room temperature, by bringing the Curie point nearer. No such permittivity has a check against measurements. Of the checks against measurements that bear on such cells, r²SCAN+rVV10 passed 1 and missed 3, as the members' records say. It missed the check of changes with doping and alloying. A doped cell is one arrangement in one shape of cell, either of which can decide the sign of a change."], "members": [{"member": "Ba", "note": "By formal charges, its ions' shifts give a polarisation in µC/cm² of 13.5 in r²SCAN+rVV10, 9.8 in PBEsol and 3.6 in the LDA. The anatase cell ends in a different form in each functional, so their values are for different structures, in which some distances differ by about 2.0 Å or more, even at one volume. Its own record lists a doubt.", "r²SCAN+rVV10": 27.0, "PBEsol": 25.1, "LDA": 33.0}, {"member": "Be", "note": "By formal charges, its ions' shifts give a polarisation in µC/cm² of 13.8 in r²SCAN+rVV10, 13.5 in PBEsol and 12.8 in the LDA.", "r²SCAN+rVV10": 28.7, "PBEsol": 26.9, "LDA": 30.5}, {"member": "Ca", "note": "By formal charges, its ions' shifts give a polarisation in µC/cm² of 7.5 in r²SCAN+rVV10, 7.6 in PBEsol and 8.7 in the LDA. Its own record lists a doubt.", "r²SCAN+rVV10": 29.9, "PBEsol": 28.1, "LDA": 33.4}, {"member": "Mg", "note": "By formal charges, its ions' shifts give a polarisation in µC/cm² of 3.5 in r²SCAN+rVV10, 3.3 in PBEsol and 3.5 in the LDA.", "r²SCAN+rVV10": 20.1, "PBEsol": 19.2, "LDA": 26.5}, {"member": "Pb", "note": "By formal charges, its ions' shifts give a polarisation in µC/cm² of 3.5 in r²SCAN+rVV10, 3.3 in PBEsol and 2.3 in the LDA. Its own record lists a doubt.", "r²SCAN+rVV10": 30.1, "PBEsol": 28.6, "LDA": 31.4}, {"member": "Sr", "note": "By formal charges, its ions' shifts give a polarisation in µC/cm² of 3.4 in r²SCAN+rVV10, 3.2 in PBEsol and 2.1 in the LDA. Its own record lists a doubt.", "r²SCAN+rVV10": 31.9, "PBEsol": 30.4, "LDA": 33.3}, {"member": "Zn", "note": "By formal charges, its ions' shifts give a polarisation in µC/cm² of 2.6 in r²SCAN+rVV10, 2.7 in PBEsol and 3.4 in the LDA. Its own record lists a doubt.", "r²SCAN+rVV10": 18.1, "PBEsol": 18.7, "LDA": 25.7}], "agreement": {"margin": 0.5, "all methods": {"on_each_member's_sign": {"agree": 7, "disagree": 0}, "on_each_pair's_order": {"agree": 14, "disagree": 2, "too_close_to_tell": 5}}, "PBEsol against r²SCAN+rVV10": {"on_each_member's_sign": {"agree": 7, "disagree": 0}, "on_each_pair's_order": {"agree": 19, "disagree": 0, "too_close_to_tell": 2}, "mean_difference": -1.26, "mean_absolute_difference_as_percent_of_the_mean_size": 5.4, "mean_absolute_difference_in_changes_between_members_as_percent_of_their_mean_size": 14.9}, "LDA against r²SCAN+rVV10": {"on_each_member's_sign": {"agree": 7, "disagree": 0}, "on_each_pair's_order": {"agree": 15, "disagree": 2, "too_close_to_tell": 4}, "mean_difference": 4.0, "mean_absolute_difference_as_percent_of_the_mean_size": 15.1, "mean_absolute_difference_in_changes_between_members_as_percent_of_their_mean_size": 51.5}}}, {"quantity": "the permittivity between fields of ±1 MV/cm along the most polarisable axis", "methods_and_checks": ["DFT in VASP at 0 K, in small ordered cells, from structures that the learned potential PET-MAD proposed. Each functional has its own relaxations. Of the checks against measurements that bear on such cells, r²SCAN+rVV10 passed none and missed 1, as the members' records say. A doped cell is one arrangement in one shape of cell, either of which can decide the sign of a change."], "members": [{"member": "Ba", "note": "The anatase cell ends in a different form in each functional, so their values are for different structures, in which some distances differ by about 2.0 Å or more, even at one volume. Its own record lists a doubt.", "r²SCAN+rVV10": 46.8, "PBEsol": 50.0, "LDA": 33.0}, {"member": "Be", "r²SCAN+rVV10": 44.9, "PBEsol": 49.8, "LDA": 41.9}, {"member": "Ca", "note": "Its own record lists a doubt.", "r²SCAN+rVV10": 41.8, "PBEsol": 44.8, "LDA": 34.4}, {"member": "Mg", "r²SCAN+rVV10": 61.8, "PBEsol": 63.1, "LDA": 45.8}, {"member": "Pb", "note": "Its own record lists a doubt.", "r²SCAN+rVV10": 35.8, "PBEsol": 37.9, "LDA": 34.5}, {"member": "Sr", "note": "Its own record lists a doubt.", "r²SCAN+rVV10": 34.9, "PBEsol": 36.7, "LDA": 33.8}, {"member": "Zn", "note": "Its own record lists a doubt.", "r²SCAN+rVV10": 66.2, "PBEsol": 64.4, "LDA": 47.3}], "agreement": {"margin": 1.4, "all methods": {"on_each_member's_sign": {"agree": 7, "disagree": 0}, "on_each_pair's_order": {"agree": 13, "disagree": 2, "too_close_to_tell": 6}}, "PBEsol against r²SCAN+rVV10": {"on_each_member's_sign": {"agree": 7, "disagree": 0}, "on_each_pair's_order": {"agree": 18, "disagree": 0, "too_close_to_tell": 3}, "mean_difference": 2.07, "mean_absolute_difference_as_percent_of_the_mean_size": 5.4, "mean_absolute_difference_in_changes_between_members_as_percent_of_their_mean_size": 16.6}, "LDA against r²SCAN+rVV10": {"on_each_member's_sign": {"agree": 7, "disagree": 0}, "on_each_pair's_order": {"agree": 14, "disagree": 2, "too_close_to_tell": 5}, "mean_difference": -8.79, "mean_absolute_difference_as_percent_of_the_mean_size": 18.5, "mean_absolute_difference_in_changes_between_members_as_percent_of_their_mean_size": 62.0}}}, {"quantity": "the gap, in eV", "methods_and_checks": ["DFT in VASP at 0 K, in small ordered cells, from structures that the learned potential PET-MAD proposed. Each functional has its own relaxations, but for the hybrids and any G₀W₀, which are on the r²SCAN+rVV10 structures. Of the checks against measurements that bear on such cells, HSE06 passed 1 and missed none, as the members' records say. A doped cell is one arrangement in one shape of cell, either of which can decide the sign of a change."], "members": [{"member": "Ba", "note": "The anatase cell ends in a different form in each functional, so their values are for different structures, in which some distances differ by about 2.0 Å or more, even at one volume. Its own record lists a doubt.", "r²SCAN+rVV10": 2.2, "PBEsol": 1.81, "LDA": 2.09, "HSE06": 3.4, "dielectric-dependent hybrid": 3.41}, {"member": "Be", "r²SCAN+rVV10": 2.74, "PBEsol": 2.34, "LDA": 2.34, "HSE06": 3.91, "dielectric-dependent hybrid": 3.88}, {"member": "Ca", "note": "Its own record lists a doubt.", "r²SCAN+rVV10": 2.64, "PBEsol": 2.25, "LDA": 2.3, "HSE06": 3.82, "dielectric-dependent hybrid": 3.86}, {"member": "Mg", "r²SCAN+rVV10": 2.44, "PBEsol": 2.07, "LDA": 2.07, "HSE06": 3.59, "dielectric-dependent hybrid": 3.56}, {"member": "Pb", "note": "Its own record lists a doubt.", "r²SCAN+rVV10": 2.1, "PBEsol": 1.75, "LDA": 1.67, "HSE06": 3.07, "dielectric-dependent hybrid": 3.09}, {"member": "Sr", "note": "Its own record lists a doubt.", "r²SCAN+rVV10": 2.49, "PBEsol": 2.11, "LDA": 2.13, "HSE06": 3.68, "dielectric-dependent hybrid": 3.73}, {"member": "Zn", "note": "Its own record lists a doubt.", "r²SCAN+rVV10": 2.43, "PBEsol": 2.07, "LDA": 2.02, "HSE06": 3.57, "dielectric-dependent hybrid": 3.49}], "agreement": {"margin": 0.02, "all methods": {"on_each_member's_sign": {"agree": 7, "disagree": 0}, "on_each_pair's_order": {"agree": 17, "disagree": 1, "too_close_to_tell": 3}}, "PBEsol against r²SCAN+rVV10": {"on_each_member's_sign": {"agree": 7, "disagree": 0}, "on_each_pair's_order": {"agree": 20, "disagree": 0, "too_close_to_tell": 1}, "mean_difference": -0.377, "mean_absolute_difference_as_percent_of_the_mean_size": 15.5, "mean_absolute_difference_in_changes_between_members_as_percent_of_their_mean_size": 8.0}, "LDA against r²SCAN+rVV10": {"on_each_member's_sign": {"agree": 7, "disagree": 0}, "on_each_pair's_order": {"agree": 18, "disagree": 1, "too_close_to_tell": 2}, "mean_difference": -0.346, "mean_absolute_difference_as_percent_of_the_mean_size": 14.2, "mean_absolute_difference_in_changes_between_members_as_percent_of_their_mean_size": 39.9}, "HSE06 against r²SCAN+rVV10": {"on_each_member's_sign": {"agree": 7, "disagree": 0}, "on_each_pair's_order": {"agree": 20, "disagree": 0, "too_close_to_tell": 1}, "mean_difference": 1.14, "mean_absolute_difference_as_percent_of_the_mean_size": 46.9, "mean_absolute_difference_in_changes_between_members_as_percent_of_their_mean_size": 28.7}, "dielectric-dependent hybrid against r²SCAN+rVV10": {"on_each_member's_sign": {"agree": 7, "disagree": 0}, "on_each_pair's_order": {"agree": 19, "disagree": 0, "too_close_to_tell": 2}, "mean_difference": 1.14, "mean_absolute_difference_as_percent_of_the_mean_size": 46.8, "mean_absolute_difference_in_changes_between_members_as_percent_of_their_mean_size": 40.6}}}]}